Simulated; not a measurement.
{"formula": "In12SnBi7", "space_group": "R-3", "property": "relaxed structure and formation energy", "method": {"name": "r²SCAN+rVV10", "program": "our DFT code"}, "notes": ["DFT took every step of the relaxation. No distortion of lower symmetry was looked for, except any that an order of spins or orbitals brings, so the crystal may be unstable against one.", "The values with spin–orbit coupling rest on a further run, with no atom moved. All the others leave it out. In our tests on six compounds, our DFT code and VASP differed by 0.01 eV per atom on average in the coupling's effect on the formation energy.", "The hull is built from a list of measured and predicted phases of these elements, in the same method. Most of those were relaxed by a learned potential and then loosely by DFT, which in a few left the potential's cell as it was.", "Without spin–orbit coupling, which lowers free atoms of Tl, Pb, Bi and Po, the cohesive energy is too high.", "The states at the Fermi level are averaged over about 0.1 eV.", "A label such as In1 counts that element's sites, in the structure's order.", "The formation energy is relative to fcc In, grey Sn and rhombohedral Bi.", "Our list of phases has no other structure of this formula, so none was compared."], "caution": "Some of these results are doubtful; see the notes after them.", "structure": {"cell": {"a": 14.826, "c": 9.021}, "sites": [["In", "18f", 0.0753, 0.2483, 0.4671], ["In", "18f", 0.0213, 0.2535, 0.1336], ["Sn", "3a", 0, 0, 0], ["Bi", "3b", 0, 0, 0.5], ["Bi", "18f", 0.0311, 0.1945, 0.808]], "relaxed_in": "r²SCAN+rVV10", "before_relaxation": {"source": "a calculated one from the Alexandria database", "space_group": "R-3", "cell": {"a": 14.592, "c": 9.939}, "sites": [["In", "18f", 0.0432, 0.2391, 0.5706], ["In", "18f", 0.0552, 0.2221, 0.2456], ["Sn", "3a", 0, 0, 0], ["Bi", "3b", 0, 0, 0.5], ["Bi", "18f", 0.0583, 0.2364, 0.9014]]}}, "values": {"formation_energy_eV_per_atom": 0.043, "energy_above_hull_meV_per_atom": 70, "cohesive_energy_eV_per_atom": 2.61, "band_gap_eV": 0.0, "states_at_fermi_level_per_eV_per_atom": 0.41, "unenhanced_sommerfeld_coefficient_mJ_per_K2_per_mol_of_atoms": 0.97, "density_g_per_cm3": 8.58, "volume_Å3_per_atom": 28.62, "magnetic_order": "none", "formation_energy_with_spin_orbit_eV_per_atom": 0.03, "band_gap_with_spin_orbit_eV": 0.0, "states_at_fermi_level_with_spin_orbit_per_eV_per_atom": 0.42, "dimensions_of_bonding": 3, "is_polar": false, "nearest_neighbours_Å": {"In–Bi": 3.09, "In–In": 3.12, "Sn–Bi": 3.19}, "neighbours": {"In1": "6 In at 3.12 to 3.56 Å and 4 Bi at 3.16 to 3.62 Å", "In2": "4 Bi at 3.09 to 3.48 Å and 3 In (1 at 3.12, 1 at 3.17 and 1 at 3.20 Å)", "Sn": "6 Bi at 3.19 Å [octahedron, angles 87 to 93°]", "Bi1": "6 In at 3.28 Å", "Bi2": "7 In at 3.09 to 3.62 Å and 1 Sn at 3.19 Å"}, "shortest_distances_of_other_pairs_Å": {"In–Sn": 3.81, "Bi–Bi": 3.86}, "lowest_mixture_of_other_formulas": [{"formula": "InBi", "space_group": "F-43m", "share_of_atoms": 0.7, "formation_energy_eV_per_atom": -0.04, "structure_is_from": "the Materials Project"}, {"formula": "In", "share_of_atoms": 0.25}, {"formula": "Sn", "share_of_atoms": 0.05}], "energy_above_that_mixture_meV_per_atom": 70}, "notes_on_the_results": {"notes": ["The crystal's relaxation moved far from the starting structure.", "The InBi in the mixture lies 13 meV per atom below a measured form, which is in space group P4/nmm (COD 9008957).", "No moments survive from a start with parallel spins."], "on_the_method": {"known_error": "On compounds with a large volume per atom in our tests, it missed measured formation enthalpies by 0.06 eV per atom and volumes by 1.7% on average. Its competing phases and elements may have used any of our builds. Put on one zero, their energies agreed within 0.13 meV per atom in nine of ten, but about one magnetic run in fifty ended in another state."}}, "run_times": {"relaxation_and_ground_state": ["The learned potential PET-MAD, first guess at the structure, which DFT may not use (20 atoms): 25 s on 4 vCPUs (AMD EPYC).", "Our DFT code, r²SCAN+rVV10 single point, 11 runs: from 8 s (20 atoms, 4×4×4 k-mesh, light settings) to 1.9 min (40 atoms, 32 k-points, spin-polarised, light settings) on 16 vCPUs (Intel Xeon), summing to 4.8 min.", "Our DFT code, r²SCAN+rVV10 relaxation, 5 runs (20 atoms): from 9 s (3×3×3 k-mesh, 2 steps) to 55 s (200 k-points, 6 steps) on 16 vCPUs (Intel Xeon), summing to 3.2 min.", "Our DFT code, r²SCAN+rVV10 single point with band energies (20 atoms, 112 k-points, bands at 89 k-points): 47 s on 16 vCPUs (Intel Xeon).", "Our DFT code, r²SCAN+rVV10 single point with density of states (20 atoms, 32 k-points, 256-point k-mesh for the density of states): 25 s on 16 vCPUs (Intel Xeon).", "Our DFT code, r²SCAN+rVV10+SOC single point with density of states (20 atoms, 32 k-points, 256-point k-mesh for the density of states): 78 s on 16 vCPUs (Intel Xeon).", "Together these used 2.8 vCPU-hours."]}}